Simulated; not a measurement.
{"formula": "CaMnF5", "space_group": "C2/c", "property": "magnetic ground state among collinear orders", "method": {"name": "r²SCAN+U (U = 1.7 eV on Mn)", "program": "dft", "known_error": "On oxides and halides with a U in our tests, it told rightly whether a magnet has a net moment or is an antiferromagnet in 158 of 184, missed measured ordered moments by 0.3 μB on average, and gave an order to 10 of 11 that really have none."}, "notes": ["The moments are spins alone, and a site's is that within a sphere whose radius is about 0.4 of its atom's shortest bond.", "In our tests on five chlorides and bromides, the gap in r²SCAN with a U was up to 1.5 eV too narrow. We have tested no fluoride, whose gap may be several eV too narrow."], "caution": "Some of these results are doubtful; see the notes after them.", "structure": {"cell": {"a": 9.009, "b": 6.376, "c": 7.877, "beta": 116.19}, "sites": [["Ca", "4e", 0, 0.4552, 0.25], ["Mn", "4a", 0, 0, 0], ["F", "4e", 0, 0.0946, 0.25], ["F", "8f", 0.0104, 0.2971, 0.9682], ["F", "8f", 0.2253, 0.0163, 0.6167]], "relaxed_in": "r²SCAN+U (U = 1.7 eV on Mn)", "starting_structure": "a calculated one from the Materials Project"}, "values": {"magnetic_order": "antiferromagnetic", "kind_of_order_is_decided_in_this_method": true, "net_moment_μB_per_formula_unit": 0.0, "site_moments_μB": {"Mn": [3.25, -3.25]}, "list_of_orders": [{"order": "the ground state's order (spins opposed in all of the Mn–Mn pairs at 3.92 Å, half at 5.52 Å and none at 6.41 Å)", "energy_meV_per_magnetic_atom": -18.7}, {"order": "spins opposed in all of the Mn–Mn pairs at 3.92 Å, half at 5.52 Å and all at 6.41 Å", "energy_meV_per_magnetic_atom": -18.4}, {"order": "spins opposed in half of the Mn–Mn pairs at 3.92 Å, 3/4 at 5.52 Å and none at 6.41 Å", "energy_meV_per_magnetic_atom": -9.3}, {"order": "spins opposed in half of the Mn–Mn pairs at 3.92 Å, 1/4 at 5.52 Å and none at 6.41 Å", "energy_meV_per_magnetic_atom": -9.2}, {"order": "parallel spins", "energy_meV_per_magnetic_atom": 0}]}, "ground_state": {"method": "r²SCAN+U", "program": "dft", "energy_above_hull_meV_per_atom": 0}, "notes_on_the_results": {"notes": ["By their coarse meshes of k-points, the list's energies can be several meV off.", "Spins are opposed in all of the Mn–Mn pairs at 3.94 Å and in half at 5.51 Å. The spins form alternating (001) layers, 3.5 Å apart. The pairs that F bridges at over 140° are Mn–F–Mn at 3.94 Å (146°), all opposed.", "This is the lowest state found from nine collinear starts. The list's distances and energies, per Mn, are from rougher runs with fewer k-points, on the structure relaxed from parallel spins. With the two compared states relaxed and with the full k-points, this state lies 20 meV per Mn below parallel spins. The list leaves out further states, from −9.1 up.", "The electrons with a U may settle in several states, and this is the lowest that a search found in this cell."]}}